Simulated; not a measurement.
{"formula": "Fe3Co4", "space_group": "R-3m", "property": "orbital make-up of the electronic states", "method": {"name": "r²SCAN, with Löwdin's projections of the states", "program": "our DFT code", "known_error": "In our tests on 61 crystals, our DFT code and VASP agreed within 0.05 eV on a centre and 1 point on a share nine times in ten, but another choice of orbitals often changes a share by 10 to 60% of itself, and typically moves a centre by 0.1 eV, or by 0.3 for an early metal's d and 0.7 for a metal's p."}, "notes": ["Our DFT code projects the states on free atoms' orbitals, made orthogonal by Löwdin's method, and our own script averages over energy, so counts and shares are approximate.", "A shell's centre is the mean energy of the middle 80% of its filled states, over all its element's atoms, and its marks are the means around their 10% and 90% points. Its count includes its share of the bonds, so a formally empty shell has one too.", "Energies are from the Fermi level, and states are counted down to −12 eV. A shell may have gaps between its marks, so its centre is a mean and needn't be a level. Weight in a distant band can pull a mark far out, and the centre too.", "Densities of states are of both spins, and are converged to about 5%, except beside narrow peaks and in dips. Those at the Fermi level are averaged over about 0.1 eV, so beside a steep edge they take in its tail.", "The rest of the states lies in shells that aren't named, such as most elements' outer s, or in no orbital, as between the atoms. Most metals' empty p shells aren't projected on, so their neighbours' counts and shares take in part of that weight.", "The remaining notes are on the crystal's structure and ground state.", "r²SCAN puts the magnetic metals Cr, Fe and Co too low in energy beside many of their compounds, so one that has been made can seem unstable, most of all where that element is among its competing phases.", "r²SCAN can give a metal moments that are too large, or that the real one lacks, and can choose the wrong order."], "caution": "The crystal's structure or ground state is in some doubt; see the notes after the results.", "values": {"filled_shells": {"Fe 3d": {"electrons_per_atom": 6.7, "centre_eV": -2.94, "lower_mark_eV": -5.1, "upper_mark_eV": -1.2}, "Co 3d": {"electrons_per_atom": 7.7, "centre_eV": -3.16, "lower_mark_eV": -5.2, "upper_mark_eV": -1.5}}, "states_at_the_fermi_level_per_eV_per_atom": 0.65, "mean_states_per_eV_per_atom_in_ranges_from_the_fermi_level": {"−1.5 to 0 eV": 0.66, "−0.3 to 0 eV": 0.55, "0 to 0.3 eV": 0.67, "0 to 1.5 eV": 1.04}, "shares_at_the_fermi_level_percent": {"Co 3d": 62, "Fe 3d": 24, "the rest": 14}, "states_at_the_fermi_level_per_eV_per_atom_of_its_element": {"Fe 3d": 0.36, "Co 3d": 0.7}}, "structure": {"cell": {"a": 3.994, "c": 17.133}, "sites": [["Fe", "3a", 0, 0, 0], ["Fe", "6c", 0, 0, 0.2853], ["Co", "6c", 0, 0, 0.1437], ["Co", "6c", 0, 0, 0.4288]], "relaxed_in": "r²SCAN", "starting_structure": "a calculated one from the Alexandria database"}, "ground_state": {"method": "r²SCAN", "program": "our DFT code", "energy_above_hull_meV_per_atom": 87, "magnetic_order": "ferromagnetic"}, "notes_on_the_results": {"notes": ["Within 1.5 eV of the Fermi level the density of states, per eV and atom and averaged over about 0.1 eV, is highest (1.42) at +1.30 eV. Within 1.5 eV of the Fermi level it is lowest (0.30) at −0.65 eV.", "The remaining notes are on the crystal's structure and ground state.", "The crystal lies 87 meV per atom above another structure of this formula, one from Alexandria in space group I4/mmm."]}, "run_times": {"this_property": ["Our DFT code, r²SCAN single point with density of states (7 atoms, 11×11×11 k-mesh, 19×19×19 k-mesh for the density of states, spin-polarised): 36 s on 16 vCPUs (AMD EPYC)."]}}